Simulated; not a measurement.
{"formula": "CuTaS2", "space_group": "P6_3mc", "property": "Bader charges", "method": {"name": "r²SCAN, with Bader's analysis of the density", "program": "our DFT code", "known_error": "In our tests on over 100 crystals, our DFT code's and VASP's mean charges of an element differed by 0.01 e in the median, and by about 0.3 e at most, in perchlorates, where our DFT code's match a calculation with all the electrons."}, "notes": ["Sites are numbered by element in the order of the structure's list, and are given only where an element's atoms differ by 0.05 e or more.", "A Bader charge is not an oxidation state: in a salt it's usually smaller, and in an alloy it also counts how the atoms share the space.", "Our own script averages the atoms' charges, and gives any maximum of the density on a bond between two like atoms of a non-metal or metalloid to those atoms.", "Electrons between the atoms, as in an electride, count as an atom's unless the density has a maximum there.", "The values leave out spin–orbit coupling.", "The remaining notes are on the crystal's structure and ground state.", "r²SCAN puts Cu's and Ag's filled d levels too high, so such a compound's gap is typically 0.6 to 1.1 eV too narrow, and can close."], "structure": {"cell": {"a": 3.363, "c": 13.221}, "sites": [["Cu", "2b", "1/3", "2/3", 0], ["Ta", "2b", "1/3", "2/3", 0.2181], ["S", "2b", "1/3", "2/3", 0.597], ["S", "2b", "1/3", "2/3", 0.8344]], "relaxed_in": "r²SCAN", "starting_structure": "a calculated one from the Alexandria database"}, "values": {"mean_charges_e": {"Cu": 0.53, "Ta": 1.59, "S": -1.06}, "charges_of_unlike_sites_e": {"S1": -1.11, "S2": -1.01}, "mean_basin_volumes_Å3": {"Cu": 12.9, "Ta": 13.6, "S": 19.1}}, "ground_state": {"method": "r²SCAN", "program": "our DFT code", "energy_above_hull_meV_per_atom": 52, "magnetic_order": "none"}, "run_times": {"this_property": ["Our DFT code, r²SCAN single point with Bader charges (8 atoms, 900 k-points): 39 s on 4 vCPUs (Intel Xeon)."]}}